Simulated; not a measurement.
{"fragment": "RhH(CO)4", "formula": "RhC4HO4", "covered_by": "O*, 8 in the cell, or 7.9 a nm²", "face": "Rh(111)", "about": "Part of a network of reactions for the thermal atomic layer deposition of Rh on itself. The slab was cut from the crystal at rev-vdW-DF2's lattice (a = 3.811 Å), and is 6.6 Å thick, with its lowest 50% of atoms held. In rev-vdW-DF2's tests of this slab with Cl, CO and an adatom, a finer k-mesh than the energies' moved an energy of adsorption by up to 0.01 eV (0.6%), a wider cell (where the site was the same) by 0.04 eV (2.1%), and more held layers by 0.06 eV (3.0%), where the percentages are of those energies' mean size. The clean slab has no moment in rev-vdW-DF2, but r²SCAN+rVV10 has a magnetic state that is 3 meV an atom lower, which isn't used.", "method": "Plane-wave PAW DFT in our DFT code. rev-vdW-DF2 made the structures and vibrations, from starts that learned potentials proposed, and r²SCAN+rVV10, optB88-vdW and RPBE are single points on those structures. optB88-vdW is close kin to rev-vdW-DF2, so their agreement shows little. RPBE has no dispersion, so it binds large fragments too weakly, to the slab and to each other. A star marks what is adsorbed. Energies are electronic, with no zero-point energy unless they say so. PET-MAD ran with D3 dispersion. The slab is Rh64, with its lowest 32 atoms held, in a cell of 1.01 nm² by 27.5 Å, with a dipole correction. Its k-mesh is 2×2 shifted for structures and 3×3 shifted for energies, which are extrapolated from a Gaussian smearing of 0.2 eV. Each energy had a search for lower electronic states. rev-vdW-DF2's also tested for a magnet, and the other methods have spin only where it found one. In a bond or a structure the slab's atoms are marked (s) and the layer's (l), and z is from the slab's highest atom under the layer alone. Atoms count as bonded within 1.22 times the sum of their covalent radii plus 0.1 Å, and hollows of different stacking aren't told apart. Wavenumbers are with the slab held still, so by the reduced mass the stretch of a bond to one of its atoms is too low, by up to about half where that atom is much the lighter. The layer is held still too, so the stretch of a heavy atom's bond to one of its light atoms can be several times too low. The layer's copies are spectators, and whatever the equation names is added to them. Every structure has that same count, which stay whole on the slab but are arranged anew, and its energy is taken against the layer alone, as its own search arranged it, which needn't be the lowest way. What is added can squeeze the spectators into the rest of a small cell, which can cost more than on a wide face at this coverage. Only a metal atom that is added, bare or in a complex, may bond to spectators, and not if one of its ligands is their like. Any other bond to one counts as another species, and so as another step. Whether such a layer would form, or last at a process's temperature, isn't tested here.", "the_layer_alone_in_rev-vdW-DF2": {"copies_by_their_bonds": {"O to 3 Rh": 8}}, "known_errors": ["Against 9 binding energies of H, O and small molecules on Ru, Rh and Ir, derived from measurements, the mean absolute error was 0.33 eV (29% of the mean size) in rev-vdW-DF2, 0.49 (43%) in r²SCAN+rVV10, 0.33 (29%) in optB88-vdW and 0.29 (25%) in RPBE. In rev-vdW-DF2, all of them were too strong. RPBE's error is mostly that of NH₃ and two alkanes, which it binds too weakly or not at all. In rev-vdW-DF2, 7 differences between them of over 0.2 eV (0.61 on average) were 25% off, and 100% had the right sign. So rev-vdW-DF2 missed our pass mark (0.2 eV and 25%, with differences under 50% off and 85% right in sign). Trends between faces are barely tested. No measured case had a halogen, a precursor or a large ligand, or was on Mo or a compound.", "In all 26 whole reactions that were checked against tabulated enthalpies (of metal halides, carbonyls and RuO₄), all four methods put the way from the gaseous precursor to the film too far uphill, by a mean 1.6 to 1.9 eV a molecule (47% to 57% of the mean size). Their spread doesn't show this error, and how it's shared among the steps is unknown.", "That check is of clean faces. Among spectators only two values were checked, water's binding among O on Ru and CO's barrier to burning among O on Rh (with 0.44 of a layer, against the measured 0.5), and the mean absolute error was 0.18 eV (20% of the mean size) in rev-vdW-DF2, 0.33 (37%) in r²SCAN+rVV10, 0.18 (21%) in optB88-vdW and 0.27 (30%) in RPBE. These are too few for a pass.", "A lower arrangement may exist. A fragment that is no step's reactant has seldom had such a start.", "Of 161 random states and tops on covered faces, a search twice as long from another seed found one lower by over 0.1 eV for 29 (18%), by 1.12 eV at most, and only a higher one for 25. It found one for 1 of the 2 that had none.", "In 14 random cases with no spin in the narrower cells, VASP's r²SCAN+rVV10 gave the saddles' heights over their two ends within 0.008 eV of this program's on average (1.0% of their mean size), and 0.04 eV at worst."], "search": "The learned potential PET-MAD relaxed 56 starts, and then 64 changes to the lowest. The starts brought the free molecule down onto the layer or into a hole in it, or took its poses from the clean face, so a lower form may lie behind a barrier. One more had DFT's state on the clean face, held while the spectators settled. Some were set aside, as it broke up (8 starts); it bonded to a spectator (2 starts). Another learned potential relaxed the lowest again. DFT relaxed 9 of the proposed structures. The given state is from one that was taken from the path of a step.", "reaction": "RhH(CO)4(g) → RhH(CO)4*", "its_energy_eV": {"covered": {"rev-vdW-DF2": -1.71, "r²SCAN+rVV10": -2.42, "optB88-vdW": -1.59, "RPBE": 0.39, "range": "2.81 eV, 184% of their mean size (0.83 eV without RPBE)", "signs": "differ, but only by RPBE's"}, "clean": {"rev-vdW-DF2": -3.74, "r²SCAN+rVV10": -4.4, "optB88-vdW": -3.64, "RPBE": -2.0}}, "rise_from_the_clean_face_eV": {"rev-vdW-DF2": 2.03, "r²SCAN+rVV10": 1.98, "optB88-vdW": 2.05, "RPBE": 2.39, "range": "0.41 eV, 19% of their mean size (0.07 eV without RPBE)", "signs": "agree"}, "entrance": "PET-MAD pressed the molecule through the layer onto the slab and lifted it off in several ways, and DFT relaxed only the highest point of the lowest one or two, with the height of its centre held and springs that keep its bonds from stretching far, which can raise it. A point whose layer then moved by over 0.8 Å is passed over, so the easiest way in may be lower. It lay 3.8 Å from the slab, and at -0.28 eV against the free molecule in rev-vdW-DF2. So no clear barrier over the gas was seen, but the potential may hide one further in.", "in_rev-vdW-DF2": {"bonded": "Rh to 3 Rh; C to 1 Rh (×2); C to 3 Rh; H to 3 Rh", "bonded_on_the_clean_face": "Rh to 3 Rh; C to 1 Rh (×3); H to 3 Rh", "bonds_to_the_slab_Å": {"Rh1–Rh(s)": [2.92, 2.94, 2.99], "C2–Rh(s)": [2.08], "C4–Rh(s)": [2.02], "C8–Rh(s)": [2.02, 2.07, 2.1], "H10–Rh(s)": [1.71, 1.76, 1.8]}, "own_bonds_Å": {"Rh1–C2": 1.98, "C2–O3": 1.17, "Rh1–C4": 2.07, "C4–O5": 1.17, "Rh1–C6": 1.9, "C6–O7": 1.14, "Rh1–O9": 2.36, "C8–O9": 1.21, "Rh1–H10": 1.8}, "bader_charge_e": -0.34, "bader_charges_e": {"Rh1": 0.57, "C2": 0.87, "O3": -1.05, "C4": 0.9, "O5": -1.05, "C6": 1.04, "O7": -1.07, "C8": 0.69, "O9": -1.06}, "work_function_eV": {"the_layer_alone": 6.42, "with_it": 6.26}, "wavenumbers_cm-1": "44 55 75 79 86 92 130 171 214 221 229 327 345 353 379 397 409 413 437 447 470 473 545 1013 1228 1446 1599 1834 1861 2065", "to_the_nearest_spectators_Å": ["C4–O(l) 3.03", "C8–O(l) 3.04", "C8–O(l) 3.04"], "structure_Å": "Rh1 0.00 0.00 2.46; C2 1.46 -1.29 2.13; O3 2.21 -1.91 2.78; C4 -1.63 -1.23 2.10; O5 -2.32 -1.73 2.90; C6 0.08 -0.14 4.35; O7 0.15 -0.28 5.48; C8 -1.41 2.10 1.32; O9 -1.34 1.94 2.51; H10 -0.05 -0.15 0.67; Rh(s) -1.48 -1.08 0.09; Rh(s) 1.31 -1.08 0.06; Rh(s) -0.13 1.36 -0.13; Rh(s) -2.79 1.33 -0.08; Rh(s) -1.47 3.60 -0.04; O(l) -1.42 -4.11 1.20; O(l) -1.50 5.14 1.21; O(l) -4.06 0.60 1.24"}, "notes": ["RhH(CO)4* is bound differently on the clean face (Rh to 3 Rh; C to 1 Rh (×3); H to 3 Rh), so the two faces' values are of unlike states."], "doubts": ["Some of these results are doubtful; see the notes after them."], "notes_on_the_results": {"doubts": ["RhH(CO)4* has a ligand that touches its Rh only by another atom than the usual C, which is 2.78 Å away.", "In rev-vdW-DF2 4 of 9 starts of RhH(CO)4* didn't stay as they were. The lowest of those became RhH(CO)3* + CO*, 0.05 eV below the given state, which may be short-lived.", "On PET-MAD 10 of 56 starts of RhH(CO)4* broke up, so it may split where it reaches the slab, as most of those starts put it in a ready hole in the layer. Its state is only the lowest that stayed whole.", "RhH(CO)4* on the clean face is 0.26 eV higher in rev-vdW-DF2 in the lowest pose found with no bond past the usual limit.", "In rev-vdW-DF2 3 of 5 starts of RhH(CO)4* on the clean face didn't stay as they were. The lowest of those became RhH(CO)3* + CO*, 0.46 eV below the given state, which may be short-lived.", "On PET-MAD 87 of 112 starts of RhH(CO)4* on the clean face broke up, so it may split as it lands. Its state is only the lowest that stayed whole."]}, "run_times": ["a search for a fragment's layers with the learned potential PET-MAD (84 atoms): 712 s on 16 vCPUs (AMD EPYC).", "anneals by molecular dynamics, and relaxations with a learned potential, and not DFT (72 atoms): 113 s on one shared H100.", "relaxations with a learned potential, and not DFT, 2 runs (72 to 82 atoms): 1 to 2 s each on one shared H100.", "rev-vdW-DF2 relaxation of a slab in our DFT code, 14 runs (72 to 82 atoms): 29 to 691 s each on 16 vCPUs (AMD EPYC, Intel Xeon).", "rev-vdW-DF2 single point on a slab in our DFT code, with a search for lower electronic states, 5 runs (72 to 82 atoms): 32 to 801 s each on 16 vCPUs (AMD EPYC, Intel Xeon).", "a search for a fragment's poses with the learned potential PET-MAD (74 atoms): 1,387 s on 16 vCPUs (AMD EPYC).", "a search for a fragment's poses among spectators with the learned potential PET-MAD (82 atoms): 809 s on 16 vCPUs (AMD EPYC).", "a search for spectators' places around a held fragment with the learned potential PET-MAD (82 atoms): 99 s on 16 vCPUs (Intel Xeon).", "r²SCAN+rVV10 single point on a slab in our DFT code, with a search for lower electronic states, 3 runs (72 to 82 atoms): 297 to 621 s each on 16 vCPUs (Intel Xeon).", "optB88-vdW single point on a slab in our DFT code, with a search for lower electronic states, 3 runs (72 to 82 atoms): 59 to 164 s each on 16 vCPUs (AMD EPYC, Intel Xeon).", "RPBE single point on a slab in our DFT code, with a search for lower electronic states, 3 runs (72 to 82 atoms): 50 to 77 s each on 16 vCPUs (AMD EPYC, Intel Xeon).", "rev-vdW-DF2 force constants of an adsorbate by finite differences in our DFT code, 2 runs (82 atoms): 414 to 1,475 s each on 16 vCPUs (AMD EPYC, Intel Xeon).", "rev-vdW-DF2 relaxation with a molecule's height held in our DFT code, with the learned potential PET-MAD choosing the steps, 2 runs (82 atoms): 198 to 330 s each on 16 vCPUs (AMD EPYC, Intel Xeon)."]}